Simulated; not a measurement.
{"formula": "Ba4PuCl10", "space_group": "I4/m", "property": "relaxed structure and formation energy", "method": {"name": "r²SCAN+rVV10", "program": "dft", "known_error": "On compounds of Pa to Cm in our tests, with or without rVV10, it missed over 50 measured formation enthalpies by 0.07 to 0.08 eV per atom and 147 volumes by 2.2% on average."}, "notes": ["A learned potential took the relaxation's first steps, and DFT finished it. No distortion of lower symmetry was looked for, except any that an order of spins or orbitals brings, so the crystal may be unstable against one.", "The values with spin–orbit coupling rest on a further run, with no atom moved and the spins started along c. All the others leave it out. With Pa to Cm we haven't tested the coupling's effect on the formation energy against measurement, and it can differ much between functionals and between programs.", "The hull is built from a list of measured and predicted phases of these elements, in the same method. Most of those were relaxed by a learned potential and then loosely by DFT, which in a few left the potential's cell as it was.", "In our tests the cohesive energies of Th to Cm missed by up to 1 eV per atom.", "The density takes Pu's mass number as 244.", "A label such as Cl1 counts that element's sites, in the structure's order.", "The formation energy is relative to bcc Ba, distorted δ-Pu (not its usual form, antiferromagnetic in r²SCAN+rVV10, unlike the real metal) and Cl₂ molecules.", "Our list of phases has no other structure of this formula, so none was compared.", "A partly filled 5f shell has several states in r²SCAN, and a calculation can end in one that is up to 0.1 eV per atom above the lowest, with another gap and another ranking of the magnetic orders. In our tests, r²SCAN put plutonium's dihalides, Pu₂Cl₅ and Pu₂Br₅ 50 to 150 meV per atom below mixtures of the metal and the trihalide. That is doubtful, since a study of the phase diagram of Pu and PuCl₃ found no lower chloride (Los Alamos report LADC-5728).", "The moments on plutonium are the spins alone, without the orbital moment, which opposes the spin and is usually as large or larger. The real moments on plutonium, and their order, may be quite different, or they may vanish. With five 5f electrons plutonium's real moment is about 1 μB at most, and with six it is zero, so a larger spin here doesn't mean a larger real moment.", "Plutonium has no stable isotope, so this crystal is radioactive.", "Its two gaps alone don't show whether spin–orbit coupling has inverted the bands.", "With spin–orbit coupling a gap in r²SCAN+rVV10 is usually too narrow, unless the bands are inverted, so it needn't be nearer the real one than the gap without.", "r²SCAN+rVV10 can choose the wrong magnetic order, or give one to a crystal that really has none."], "caution": "Some of these results are doubtful; see the notes after them.", "structure": {"cell": {"a": 11.385, "c": 7.206}, "sites": [["Ba", "8h", 0.2021, 0.3995, 0], ["Pu", "2a", 0, 0, 0], ["Cl", "4d", 0, 0.5, 0.25], ["Cl", "16i", 0.0973, 0.1938, 0.2418]], "relaxed_in": "r²SCAN+rVV10", "before_relaxation": {"source": "a calculated one from the Alexandria database", "space_group": "I4/m", "cell": {"a": 11.562, "c": 7.318}, "sites": [["Ba", "8h", 0.2022, 0.3992, 0], ["Pu", "2a", 0, 0, 0], ["Cl", "4d", 0, 0.5, 0.25], ["Cl", "16i", 0.097, 0.1932, 0.2411]]}}, "values": {"formation_energy_eV_per_atom": -2.866, "energy_above_hull_meV_per_atom": 29, "cohesive_energy_eV_per_atom": 4.58, "band_gap_eV": 0.6, "gap_is_direct": true, "least_direct_gap_eV": 0.6, "density_g_per_cm3": 4.08, "volume_Å3_per_atom": 31.13, "magnetic_order": "ferromagnetic", "kind_of_order_is_decided_in_this_method": false, "net_moment_μB_per_formula_unit": 6.0, "formation_energy_with_spin_orbit_eV_per_atom": -2.839, "band_gap_with_spin_orbit_eV": 0.22, "dimensions_of_bonding": 3, "is_polar": false, "nearest_neighbours_Å": {"Pu–Cl": 3.02, "Ba–Cl": 3.13}, "neighbours": {"Ba": "8 Cl (2 at 3.13, 2 at 3.14 and 4 at 3.15 Å) [BaCl₈ cube]", "Pu": "8 Cl at 3.02 Å [PuCl₈ cube]", "Cl1": "4 Ba at 3.14 Å", "Cl2": "1 Pu at 3.02 Å and 3 Ba (1 at 3.13 and 2 at 3.15 Å)"}, "lowest_mixture_of_other_formulas": [{"formula": "BaCl2", "space_group": "Pnma", "share_of_atoms": 0.622, "formation_energy_eV_per_atom": -3.03, "structure_is_from": "the Materials Project"}, {"formula": "Ba8Pu7Cl34", "space_group": "I4/m", "share_of_atoms": 0.363, "formation_energy_eV_per_atom": -2.782, "structure_is_by_analogy": true}, {"formula": "Pu", "share_of_atoms": 0.015}], "energy_above_that_mixture_meV_per_atom": 29}, "notes_on_the_results": {"notes": ["Through its 8 Cl, Ba shares edges with 9 Ba and 3 Pu. Through its 8 Cl, Pu shares edges with 12 Ba.", "The magnetic order is undecided, since the lowest states are too close to rank with confidence. The spins lie 7.2 Å or more apart and hardly couple, so they would be paramagnetic at all but the lowest temperatures.", "The band gap is direct, at the zone-boundary point k = (1, 0, 0). Both edges of the gap belong to the majority spin. The valence bands are as high at the zone-boundary point k = (0.5, 0.5, 0), to within 0.01 eV. r²SCAN puts the filled 5f levels of plutonium too high and the empty ones too low, so the real gap may be much wider than r²SCAN's, as it was by 1.5 to 2 eV in our tests of three dioxides. Here k is in the reciprocal axes of the conventional cell.", "A run with spin–orbit coupling can settle in several states, so it was started both afresh and from the saved density of a run without the coupling. The start from the density gives the values with the coupling, since it ended 280 meV per Pu atom below the fresh start, which had no gap, or one under 0.05 eV. These starts can't rule out a still lower state. Each run that read the density was on the DFT code, and its time includes a repeat of the run that saved it."]}, "run_times": {"relaxation_and_ground_state": ["The learned potential PET-OMat, first guess at the structure, which DFT may not use (15 atoms): 9 s on 4 vCPUs (AMD EPYC).", "r²SCAN+rVV10 single point, 2 runs (15 atoms, spin-polarised): 69 s (32 k-points, light settings) and 2.1 min (24 k-points) on 4 vCPUs (Intel Xeon).", "r²SCAN+rVV10 single point, 6 runs (spin-polarised): from 19 s (30 atoms, 16 k-points, light settings) to 77 s (30 atoms, 48 k-points) on 16 vCPUs, summing to 4.7 min.", "r²SCAN+rVV10 relaxation (15 atoms, 45 k-points, spin-polarised, 4 steps): 41 s on 16 vCPUs (AMD EPYC).", "r²SCAN+rVV10 single point with band energies, 3 runs (15 atoms, spin-polarised): from 18 s (96 k-points, bands at 9 k-points) to 65 s (96 k-points, bands at 42 k-points) on 16 vCPUs, summing to 2.1 min.", "r²SCAN+rVV10+SOC single point with band energies (15 atoms, 32 k-points, bands at 9 k-points): 3.9 min on 16 vCPUs (Intel Xeon).", "r²SCAN+rVV10+SOC single point with band energies, 2 runs (15 atoms, 32 k-points): 7.1 min (bands at 9 k-points) and 25 min (with a search for the band edges over many further k-points) on 4 vCPUs (Intel Xeon).", "Together these used 5.4 vCPU-hours."]}}